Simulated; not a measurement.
{"formula": "Mg4Ag3Ga4", "space_group": "C2/m", "property": "Bader charges", "method": {"name": "r²SCAN, with Bader's analysis of the density", "program": "our DFT code", "known_error": "In our tests on over 100 crystals, our DFT code's and VASP's mean charges of an element differed by 0.01 e in the median, and by about 0.3 e at most, in perchlorates, where our DFT code's match a calculation with all the electrons."}, "notes": ["Sites are numbered by element in the order of the structure's list, and are given only where an element's atoms differ by 0.05 e or more.", "A Bader charge is not an oxidation state: in a salt it's usually smaller, and in an alloy it also counts how the atoms share the space.", "Our own script averages the atoms' charges, and gives any maximum of the density on a bond between two like atoms of a non-metal or metalloid to those atoms.", "Electrons between the atoms, as in an electride, count as an atom's unless the density has a maximum there."], "structure": {"cell": {"a": 28.922, "b": 4.431, "c": 3.112, "beta": 90.28}, "sites": [["Mg", "4i", 0.1805, 0, 0.4954], ["Mg", "4i", 0.4474, 0, 0.5106], ["Ag", "2a", 0, 0, 0], ["Ag", "4i", 0.3608, 0, 0.0078], ["Ga", "4i", 0.0912, 0, 0.9908], ["Ga", "4i", 0.2713, 0, 0.0021]], "relaxed_in": "r²SCAN", "starting_structure": "a calculated one from the Alexandria database"}, "values": {"mean_charges_e": {"Mg": 1.56, "Ag": -1.14, "Ga": -0.69}, "charges_of_unlike_sites_e": {"Mg1": 1.59, "Mg2": 1.52, "Ag1": -1.26, "Ag2": -1.08, "Ga1": -0.74, "Ga2": -0.65}, "mean_basin_volumes_Å3": {"Mg": 6.7, "Ag": 26.7, "Ga": 23.1}, "electrons_outside_the_atoms_per_formula_unit": 0.04}, "ground_state": {"method": "r²SCAN", "program": "our DFT code", "energy_above_hull_meV_per_atom": 36, "magnetic_order": "none"}, "notes_on_the_results": {"notes": ["The density has maxima away from the nuclei, whose 0.04 electrons per formula unit belong to no atom.", "The remaining notes are on the crystal's structure and ground state.", "The crystal's structure is within 0.1 Å of space group Cmmm.", "The crystal's relaxation began in space group P-1 with 11 atoms in the primitive cell, and ended within 0.03 Å of the higher symmetry of space group C2/m."]}, "run_times": {"this_property": ["Our DFT code, r²SCAN single point with Bader charges (11 atoms, 468 k-points): 27 s on 16 vCPUs (AMD EPYC)."]}}